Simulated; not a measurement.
{"formula": "NaSi2O4(OH)·H2O", "space_group": "Fdd2", "property": "Pockels effect", "method": {"name": "r²SCAN perturbation theory for χ⁽²⁾, the Raman tensors, the Born charges and the vibrations at Γ, in a clamped cell at 0 K and at low optical frequency", "program": "The DFT code, with our own scripts for combining those by Veithen, Gonze and Ghosez's formula", "known_error": "The error of these figures isn't known, since our tests against measurement counted no such run."}, "notes": ["The groups that contain hydrogen are held in one orientation here. In a real crystal such groups often turn or are disordered, which can average their share of the effect away.", "The remaining notes are on the crystal's structure and ground state.", "The gap in r²SCAN is typically 20 to 30% too narrow, by our tests."], "caution": "Some of these results are doubtful; see the notes after them.", "structure": {"cell": {"a": 15.946, "b": 18.212, "c": 7.114}, "sites": [["Na", "16b", 0.1103, 0.0119, 0], ["H", "16b", 0.0038, 0.38, 0.6066], ["H", "16b", 0.0159, 0.3866, 0.3888], ["H", "16b", 0.0889, 0.4254, 0.1708], ["Si", "16b", 0.0249, 0.1588, 0.5127], ["Si", "16b", 0.1038, 0.2735, 0.7588], ["O", "16b", 0.0087, 0.4154, 0.5055], ["O", "16b", 0.0147, 0.3139, 0.8096], ["O", "16b", 0.0432, 0.3536, 0.1705], ["O", "16b", 0.0785, 0.0861, 0.4555], ["O", "16b", 0.0918, 0.2247, 0.5682], ["O", "16b", 0.1196, 0.4745, 0.1868]], "relaxed_in": "r²SCAN", "starting_structure": "a measured one from the Crystallography Open Database"}, "values": {"largest_r_pm_per_V": null, "largest_n3r_pm_per_V": null, "largest_n3r_over_the_permittivity_along_the_field_pm_per_V": null}, "ground_state": {"method": "r²SCAN", "program": "dft", "energy_above_hull_meV_per_atom": 0, "magnetic_order": "none"}, "notes_on_the_results": {"notes": ["This run failed a check, so its figures are only in these notes, as calculated, and aren't given as values. Most of the result comes from the ions, and a proton lies in a short hydrogen bond. Harmonic vibrations describe such a bond poorly, since they leave out the proton's zero-point motion and tunnelling.", "The electrons' response keeps r²SCAN's own gap, which is about 5.8 eV on its k-mesh, though a mesh can miss the band edges. The cell is clamped, as above its acoustic resonances, so the part that a piezoelectric strain adds is left out.", "r in pm/V, with its electrons' and its ions' parts in brackets, and x, y and z along a, b and c: r₁₃ = −0.63 (−0.05, −0.58), r₂₃ = −0.50 (+0.01, −0.51), r₄₂ = −0.22 (+0.01, −0.22), r₃₃ = +0.15 (+0.15, 0.00), r₅₁ = −0.03 (−0.05, +0.02), and symmetry gives the rest.", "The largest coefficient for any polarisation of the light and direction of the field is 0.63 pm/V, for light polarised along a and a field along c. The clamped permittivity along that field is 4.65.", "Of that coefficient, taken as positive, the electrons give +0.05 pm/V and the ions +0.58. The ions' largest parts come from the vibrations at 586 cm⁻¹ (+0.26 pm/V, with its kinetic energy 73% on H and 22% on O), 1058 cm⁻¹ (−0.21 pm/V, with 54% on O and 42% on Si) and 225 cm⁻¹ (+0.19 pm/V, with 57% on O and 35% on Na).", "The electrons' refractive index n at low frequency is 1.499 for light polarised along a, 1.524 along b and 1.513 along c. A field E changes the refractive index n by −n³rE/2.", "The product n³r reaches 2.12 pm/V, for about the same light and field as r.", "The ratio of n³r to the clamped permittivity along the field reaches 0.46 pm/V, for about the same light and field as r.", "A proton lies in a short hydrogen bond, which harmonic vibrations describe poorly, so the ions' part is rough."]}, "run_times": {"this_property": ["r²SCAN DFPT Raman tensors and χ⁽²⁾ with their ground state (48 atoms, 3×3×3 k-mesh, further k-points of its own for the field's response): 3.0 min on 16 vCPUs (Intel Xeon).", "r²SCAN DFPT Γ-point phonons, permittivity and Born charges with their ground state (48 atoms, 24 k-points, further k-points of its own for the field's response): 4.5 min on 16 vCPUs (Intel Xeon).", "Together these used 2.0 vCPU-hours."]}}